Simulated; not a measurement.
{"formula": "CsPb2Br5", "space_group": "I4/mcm", "property": "relaxed structure and ground state", "method": {"name": "r²SCAN", "program": "VASP 6.6.1", "in_general": "The crystal is relaxed with density functional theory in VASP, a plane-wave PAW code, using r²SCAN, a meta-GGA functional, with spin. DFT starts from a learned potential's guess (PET-MAD or PET-OMat) where that lies near the starting structure, and from the starting structure too where the guess goes far. A few collinear magnetic orders are tried wherever a moment survives, and the relaxation keeps the starting symmetry unless such an order lowers it. All this is at 0 K, for perfectly ordered crystals, without zero-point energy, spin–orbit coupling, a Hubbard U or long-range dispersion forces. VASP gives the energies, forces and stresses, and our own optimiser moves the atoms and the cell, with the stress corrected for the finite cutoff.", "caveats": ["Spin–orbit coupling, which is left out, may narrow this gap. In our tests on 186 insulators with lead, pooled over methods from PBE and r²SCAN to hybrids and G₀W₀, it took 0.3 eV off the gap in the median, and up to 1.4."]}, "structure": {"cell": {"a": 8.527, "c": 15.536}, "sites": [["Cs", "4a", 0, 0, 0.25], ["Pb", "8h", 0.168, 0.668, 0], ["Br", "4c", 0, 0, 0], ["Br", "16l", 0.1539, 0.6539, 0.3731]], "relaxed_in": "r²SCAN", "starting_structure": "a calculated one from the Materials Project", "before_relaxation": {"space_group": "I4/mcm", "cell": {"a": 8.537, "c": 15.586}, "sites": [["Cs", "4a", 0, 0, 0.25], ["Pb", "8h", 0.1674, 0.6674, 0], ["Br", "4c", 0, 0, 0], ["Br", "16l", 0.1538, 0.6538, 0.3736]]}}, "values": {"volume_Å3_per_atom": 35.3, "density_g_per_cm3": 5.57, "formation_energy_eV_per_atom": -1.35, "cohesive_energy_eV_per_atom": 2.96, "band_gap_eV": 3.46, "least_direct_gap_eV": 3.66, "magnetic_order": "none"}, "notes_on_the_results": {"notes": ["Relaxed CsPb₂Br₅: space group I4/mcm, 16 atoms in the primitive cell, 35.30 Å³ per atom, 5.57 g/cm³", "Neighbours: Cs has 10 Br (8 at 3.75 and 2 at 3.88 Å). Pb has 8 Br (2 at 2.92, 2 at 3.17 and 4 at 3.38 Å). Br1 has 4 Pb at 3.17 Å and 2 Cs at 3.88 Å. Br2 has 3 Pb (1 at 2.92 and 2 at 3.38 Å) and 2 Cs at 3.75 Å.", "Formation energy: −1.350 eV per atom, from bcc Cs (space group Im-3m), fcc Pb (space group Fm-3m) and solid Br₂ (space group Cmce).", "Magnetism: no moments survive from a start with parallel spins.", "Band gap (r²SCAN): 3.46 eV, indirect, from a point near k = (0.5, 0, 0.03) to the zone-boundary point k = (0, 0, 1). The least direct gap is 3.66 eV, at the zone-boundary point k = (0, 0, 1). Spin–orbit coupling, which is left out, may narrow this gap. In our tests on 186 insulators with lead, pooled over methods from PBE and r²SCAN to hybrids and G₀W₀, it took 0.3 eV off the gap in the median, and up to 1.4. Here k is in the reciprocal axes of the conventional cell."]}, "run_times": {"this_calculation": ["The learned potential PET-MAD, first guess at the structure, which DFT may not use (16 atoms): 8 s on 4 vCPUs (AMD EPYC).", "VASP, r²SCAN single point (16 atoms, 16 k-points, spin-polarised, light settings): 4.6 min on 4 vCPUs (Intel Xeon).", "The learned potential PET-OMat, finite-difference Hessian to precondition DFT's relaxation, 2 runs (16 atoms): 9 to 13 s each on 4 vCPUs.", "VASP, r²SCAN relaxation, 2 runs (16 atoms, 3 steps): 4.3 min (16 k-points) and 5.9 min (36 k-points) on 16 vCPUs (AMD EPYC).", "VASP, r²SCAN single point with band energies (16 atoms, 16 k-points, bands at 69 k-points): 11 min on 16 vCPUs (AMD EPYC).", "Together these used 5.9 vCPU-hours."]}}